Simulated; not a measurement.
{"formula": "Zr2Ir5Sn", "space_group": "Pbam", "property": "Mössbauer parameters", "of": {"nucleus": "193Ir"}, "method": {"name": "r²SCAN", "program": "dft", "known_error": "These runs use's own PAW data, which differ from the ground state's."}, "notes": ["Spin–orbit coupling is left out, which can move the gradients at and beside Ir and Sn. In our tests it moved some heavy elements' by next to nothing, and Bi's in Bi₂Se₃ by over half."], "structure": {"cell": {"a": 5.651, "b": 11.225, "c": 4.102}, "sites": [["Zr", "4g", 0.2012, 0.138, 0], ["Ir", "2b", 0, 0, 0.5], ["Ir", "4g", 0.2205, 0.3799, 0], ["Ir", "4h", 0.0387, 0.7517, 0.5], ["Sn", "2d", 0, 0.5, 0.5]], "relaxed_in": "r²SCAN", "starting_structure": "a guess, made by putting other elements into another crystal's structure, and relaxing or resizing it with learned potentials"}, "values": {"sites": {"Ir1": {"isomer_shift_mm_per_s": 0.03, "quadrupole_splitting_mm_per_s": 1.73, "Vzz_1e21_V_per_m2": 11.2, "asymmetry": 0.15, "Vzz_axis": "at 69° to its shortest bond (to Ir)"}, "Ir2": {"isomer_shift_mm_per_s": 0.04, "quadrupole_splitting_mm_per_s": 1.66, "Vzz_1e21_V_per_m2": 10.6, "asymmetry": 0.33, "Vzz_axis": "at 46° to its shortest bond (to Zr)"}, "Ir3": {"isomer_shift_mm_per_s": 0.2, "quadrupole_splitting_mm_per_s": -0.65, "Vzz_1e21_V_per_m2": -4.21, "asymmetry": 0.01, "Vzz_axis": "at 69° to its shortest bond (to Zr)"}}, "mean_isomer_shift_mm_per_s": 0.1}, "ground_state": {"method": "r²SCAN", "program": "dft", "energy_above_hull_meV_per_atom": 0, "magnetic_order": "none"}, "notes_on_the_results": {"notes": ["The parameters are for atoms at rest. Velocities are for the γ ray of 73 keV. The splitting has the sign of eQVzz, for the ground level's tabulated quadrupole moment Q of +751 mb (Stone, IAEA, INDC(NDS)-0833, 2021). A site's number counts its element's sites in the structure's order.", "By Löwdin's projections in the DFT code, Ir1's d orbitals hold 8.06 electrons, and dxy + dx²−y² − (dxz + dyz)/2 − dz² is −0.13, with z along the axis of Vzz; Ir2's d orbitals hold 8.06 electrons, and dxy + dx²−y² − (dxz + dyz)/2 − dz² is −0.06, with z along the axis of Vzz; Ir3's d orbitals hold 8.00 electrons, and dxy + dx²−y² − (dxz + dyz)/2 − dz² is +0.05, with z along the axis of Vzz. These counts move charge from anions to cations, so they compare only between sites with like neighbours, and to about 0.03 electron. A positive imbalance makes Vzz more positive, but uneven p orbitals, which aren't counted, often outweigh it.", "The isomer shift is against Ir metal, from the density at the nucleus by a straight line that is fitted to the measured shifts of 7 sites. So few sites make the known error itself unsure, and five of them are complex ions, which we calculated in salts of our own choice."]}, "run_times": {"this_property": ["r²SCAN single point with electric field gradients (16 atoms, 704 k-points): 2.0 min on 4 vCPUs (Intel Xeon).", "r²SCAN single point with electric field gradients on a coarser k-mesh as a check (16 atoms, 378 k-points): 73 s on 4 vCPUs (Intel Xeon).", "r²SCAN single point (16 atoms, 378 k-points): 26 s on 16 vCPUs (AMD EPYC).", "Together these used 20 vCPU-minutes."]}}